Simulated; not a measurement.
{"formula": "CrMn2NiN", "space_group": "P-4m2", "property": "relaxed structure and formation energy", "method": {"name": "r²SCAN", "program": "dft", "known_error": "On magnetic metals in our tests, it missed measured formation enthalpies by 0.08 eV per atom and volumes by 2% on average. Its competing phases and elements may have used any of our builds. Put on one zero, their energies agreed within 0.13 meV per atom in nine of ten, but about one magnetic run in fifty ended in another state."}, "notes": ["A learned potential took the relaxation's first steps, and DFT finished it. No distortion of lower symmetry was looked for, except any that an order of spins or orbitals brings, so the crystal may be unstable against one.", "The hull is built from a list of measured and predicted phases of these elements, in the same method. Most of those were relaxed by a learned potential and then loosely by DFT, which in a few left the potential's cell as it was.", "In our tests the cohesive energies of 22 transition metals missed by 0.4 eV per atom on average, and a compound carries its elements' errors in proportion.", "The states at the Fermi level are averaged over about 0.1 eV.", "Our list of phases has no other structure of this formula, so none was compared.", "r²SCAN can give a metal moments that are too large, or that the real one lacks, and can choose the wrong order.", "r²SCAN's large moments on Mn made several metals' volumes over 5% too large in our tests."], "caution": "Some of these results are doubtful; see the notes after them.", "values": {"formation_energy_eV_per_atom": -0.342, "energy_above_hull_meV_per_atom": 121, "cohesive_energy_eV_per_atom": 4.22, "band_gap_eV": 0.0, "states_at_fermi_level_per_eV_per_atom": 0.47, "unenhanced_sommerfeld_coefficient_mJ_per_K2_per_mol_of_atoms": 1.12, "density_g_per_cm3": 6.66, "volume_Å3_per_atom": 11.7, "magnetic_order": "antiferromagnetic", "kind_of_order_is_decided_in_this_method": false, "net_moment_μB_per_formula_unit": 0.0, "dimensions_of_bonding": 3, "is_polar": false, "nearest_neighbours_Å": {"Mn–N": 1.94, "Cr–N": 1.95, "Mn–Ni": 2.64}, "neighbours": {"Cr": "2 N at 1.95 Å (180° apart), 8 Mn (4 at 2.64 and 4 at 2.86 Å) and 4 Ni at 2.74 Å", "Mn": "2 N at 1.94 Å (171° apart), 4 Cr (2 at 2.64 and 2 at 2.86 Å), 4 Ni (2 at 2.64 and 2 at 2.86 Å) and 4 Mn at 2.76 Å", "Ni": "8 Mn (4 at 2.64 and 4 at 2.86 Å) and 4 Cr at 2.74 Å [cuboctahedron]", "N": "4 Mn at 1.94 Å and 2 Cr at 1.95 Å [NMn₄Cr₂ octahedron, angles 86 to 94°]"}, "shortest_distances_of_other_pairs_Å": {"Cr–Cr": 3.87, "Ni–Ni": 3.87}, "lowest_mixture_of_other_formulas": [{"formula": "Mn3Ni2", "space_group": "P4/mmm", "share_of_atoms": 0.5, "formation_energy_eV_per_atom": -0.235, "structure_is_by_analogy": true}, {"formula": "CrN", "space_group": "Fm-3m", "share_of_atoms": 0.4, "formation_energy_eV_per_atom": -0.862, "structure_is_from": "the Materials Project"}, {"formula": "Mn", "share_of_atoms": 0.1}], "energy_above_that_mixture_meV_per_atom": 121}, "structure": {"cell": {"a": 3.873, "c": 3.901}, "sites": [["Cr", "1a", 0, 0, 0], ["Mn", "2g", 0, 0.5, 0.4611], ["Ni", "1b", 0.5, 0.5, 0], ["N", "1d", 0, 0, 0.5]], "relaxed_in": "r²SCAN", "before_relaxation": {"source": "a calculated one from the Alexandria database", "space_group": "P4/mmm", "cell": {"a": 3.833, "c": 3.819}, "sites": [["Cr", "1a", 0, 0, 0], ["Mn", "2e", 0, 0.5, 0.5], ["Ni", "1c", 0.5, 0.5, 0], ["N", "1b", 0, 0, 0.5]]}}, "notes_on_the_results": {"notes": ["The crystal's relaxation began in space group P4/mmm with 5 atoms in the primitive cell, and didn't keep that symmetry.", "The formation energy is relative to antiferromagnetic bcc Cr, antiferromagnetic δ-Mn (lower in r²SCAN than its usual form), ferromagnetic fcc Ni and N₂ molecules.", "The magnetic order is undecided, since the lowest states are too close to rank with confidence."]}, "run_times": {"relaxation_and_ground_state": ["The learned potential PET-OMat, first guess at the structure, which DFT may not use (5 atoms): 10 s on 4 vCPUs (AMD EPYC).", "r²SCAN single point, 24 runs (spin-polarised): from 5 s (5 atoms, 180 k-points) to 32 s (10 atoms, 384 k-points, light settings) on 4 vCPUs, summing to 6.8 min.", "r²SCAN single point, 2 runs (10 atoms, 7×7×7 k-mesh, spin-polarised, light settings): 10 to 13 s each on 16 vCPUs.", "r²SCAN relaxation, 2 runs (5 atoms, spin-polarised): 24 s (640 k-points, 5 steps) and 28 s (686 k-points, 11 steps) on 4 vCPUs (Intel Xeon).", "r²SCAN relaxation, 3 runs (spin-polarised): from 8 s (5 atoms, 1,568 k-points, 4 steps) to 28 s (10 atoms, 7×7×7 k-mesh, 7 steps) on 16 vCPUs (AMD EPYC), summing to 54 s.", "r²SCAN single point with band energies (10 atoms, 784 k-points, bands at 175 k-points, spin-polarised): 20 s on 16 vCPUs (AMD EPYC).", "Together these used 57 vCPU-minutes."]}}